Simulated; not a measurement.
{"film": "amorphous In–Ga–Zn oxide (In:Ga:Zn = 1:1:4)", "defect": "one added H", "series": "Added H atoms in amorphous In–Ga–Zn oxide (In:Ga:Zn = 1:1:4), from site to site", "method": "Plane-wave PAW DFT in our DFT code, at the one k-point (¼, ¼, ¼) and at the film's own fixed lattice. r²SCAN found the structures, with the middle of a smooth cutoff at 330 eV in the searches and then at 540 eV. HSE06, DD-PBE0 and HISS are single points at those structures, at 510 eV. DD-PBE0 has 1/ε∞ = 0.272 of exact exchange, by the film's calculated ε∞, and HISS is a double range-separated hybrid. An even number of electrons was relaxed without spin, and then tested for a lower magnetic state in r²SCAN, but in the hybrids only at saddles with a narrow gap. \"HSE06, relaxed\" is no single point, but has each structure converged again in HSE06. At each charge DFT relaxed starting structures about the site, and for a full shell that stayed there a learned potential proposed more. The lowest form at the site was taken, which needn't be the lowest in the cell. Where hops were searched, it then settled, step by step, into any lower minimum that it reaches with its electrons kept, either over less than 0.2 eV or, if that minimum is no hop away, by a way no higher than its lowest hop. Values are for the settled form unless they say otherwise. H was searched throughout one sphere, of radius 3.5 Å about an O, so its forms lie at different places. At +1 it's a hydroxyl. At −1 it was searched as H⁻ on metal, and separately as a hydroxyl beside two electrons that metals trap within 4.2 Å of the H, and a level takes the lower of those in each method unless it says otherwise. That second search mostly began by drawing two metals together as the O between them made way. It had no learned potential, hops or settling, so how fast its form arises is unknown, and charge 0 wasn't started from it. A formation energy has the Fermi level at the conduction edge, counts O from ½O₂ and H from ½H₂ at rest, and has Kumagai and Oba's correction for a charge's images. A level (q/q′) is the Fermi level at which those charges tie. Levels are counted from the same method's conduction edge in the perfect cell, with its atoms at rest, so a negative one is in the gap and a positive one in the band. That edge is at Γ, from a 2×2×2 mesh. Electrons that spread over more than a quarter of the atoms are the band's, and give no value. Atoms' shares and charges, lengths and harmonic wavenumbers are r²SCAN's. A free energy adds the ideal gas and three modes for each atom that comes or goes, and no other change in the film's vibrations or edges. To see whether the glass itself had relaxed, each full shell's form was undone, with any missing O put back in the best of up to 25 holes. A form one hop away wasn't, and may include such a gain. It's the end of one of the lowest few hops, and others may end lower. In, Ga and Zn count as bonded to O within 2.65, 2.35 and 2.5 Å, and to H within 2.45, 2.2 and 2.25. A bond to O is broken or made if it passes that by 0.15 Å on both sides. Coordinates are in Å from the O, the vacant site, the H or the middle of two H.", "film's_making": "The film is modelled by 6 cubic, periodic and stoichiometric cells of 156 atoms, with no surface and no hydrogen of their own. A learned potential cooled each from a melt, at 10 K/ps from 1,900 to 700 K, at no pressure. 2 more of this film's cells were dropped for beginning to crystallise. r²SCAN relaxed the cells to zero pressure, though a cube keeps a shear stress of about 1 GPa, and aged them: it put a vacancy (neutral, and +2) or a proton at each O, or a hydride beside each metal atom, relaxed, undid that and relaxed again, and kept any form that was over 0.04 eV lower with no O–O or metal–metal bond. A wider search can still find lower ones. A sputtered or ALD film isn't made so, and its structure may differ.", "known_errors": "At 34 sites r²SCAN's search was repeated with twice the effort and another seed. Of their 60 forms, 49 kept their energy within 0.05 eV. Seven came out lower, by up to 0.4 eV (about 30% of r²SCAN's gap), and four higher, by up to 0.75. Forms in five compositions were relaxed again in cells eight times as large, in r²SCAN at the lower cutoff and with no new search. Some bare vacancies then gave their electrons to the band, and fell by 0.4 to 1.5 eV (30% of r²SCAN's gap or more), so the small cell can hold forms that a film wouldn't. They were all three neutral ones whose filled level lay within 0.3 eV of the conduction edge, three of 13 from there to 0.7, and seven of nine at +1 within 0.6, but none of 13 deeper forms. With electrons kept at the defect, 39 levels moved by 0.05 eV (root mean square; 4% of that gap), and 81 formation energies by 0.06, but 20 others, in which more than five atoms move over 0.5 Å, by 0.18 (15%). At the same structures, 16 r²SCAN levels differed in VASP by 0.04 eV, and 40 formation energies by 0.07 (root mean squares; 3 and 5% of the gap). From each method's conduction edge, 29 levels lay on average 0.57 eV higher in r²SCAN than in the RPA with G₀W₀'s edge, and 0.40 higher in HSE06 (19 and 14% of G₀W₀'s gap). DD-PBE0's and HISS's differed from the RPA's by 2 and 5% of it (root mean squares), though their gaps are 17% wider. Those tests were made before the hydroxyl was searched at −1. With about twice the starts its energy stayed within 0.05 eV at 17 of 24 sites, fell at six, by up to 0.3 eV (about 25% of r²SCAN's gap), and rose at one, by 0.4. A site then also starts from the whole cell's other minima, which lowered about one in eight, by a median of 0.3 eV and up to 1.2. Others may be missed by as much. In cells eight times as large, 20 forms with two electrons trapped beside one H were relaxed again too. Five of the nine whose filled level lay over r²SCAN's conduction edge or within 0.3 eV of it gave them to the band, but none of 11 deeper ones. With their electrons kept, their levels moved by 0.05 eV (root mean square; 3% of r²SCAN's gap). With the hydroxyl, 13 r²SCAN levels differed in VASP by 0.02 eV (2% of the gap), and 11 lay on average 0.57 eV over the RPA's, HSE06's 0.36 over, DD-PBE0's 0.04 under and HISS's 0.06 over (19, 12, 1 and 2% of G₀W₀'s gap). The correction for images puts its whole charge at the H, which by a model of two point charges lowers its level by about 0.02 eV.", "lab_check": "We found no measured thermodynamic level or formation energy of this defect in an amorphous film, so those and their trends with composition are unchecked. r²SCAN and HSE06 make H a shallow donor in crystalline ZnO, In₂O₃ and β-Ga₂O₃, as H or muonium is observed to be, while DD-PBE0 and HISS put its (+1/−1) level 0.3 eV under β-Ga₂O₃'s conduction edge. In dense amorphous InGaZnO₄ each method makes the lowest H⁺ stabler than the lowest H⁻ up to the conduction edge, in all eight cells, and in HSE06 no neutral atom was stable at any of 58 sites, as measured carriers and muons imply. A hydroxyl beside two trapped electrons, which was searched after that check, is stabler than the cell's lowest H⁺ at the edge in one of them in DD-PBE0 and HISS, and in none in r²SCAN or HSE06. With no bar set, H⁻'s filled level there (at the 50 or so sites where it stood out from the valence band) was on average 27% shallower in HSE06 than a measured state that grows with H but may be OH's, and 3 to 6% deeper in HISS and DD-PBE0. Five of hydrogen's harmonic wavenumbers in crystalline ZnO and In₂O₃ were 5.3% from measured ones in r²SCAN (root mean square, with the stretches' anharmonicity taken out), which just misses our bar of 5%. HSE06's gap of amorphous InGaZnO₄ is 21% under measured ones, and DD-PBE0's and HISS's are 8 to 9% over.", "cell": {"atoms": "In12 Ga12 Zn48 O84", "side_Å": 12.51, "film's_density_g/cm³": 5.7}, "site": "cell 6, site 94, an O that was chosen at random, apart from its cell's others", "cell's_gap_eV": {"r²SCAN": 1.17, "HSE06": 2.35, "DD-PBE0": 3.26, "HISS": 3.24, "HSE06, relaxed": 2.42}, "calculated_static_permittivity_in_the_correction": 12.2, "charges": [{"charge": "+1", "starting_structures": "56, of which 18 went to another place or bonding", "hydrogen_is": "a hydroxyl", "hydrogen": [{"nearest_O_Å": 0.99, "next_O_Å": 1.75, "between_those_O_Å": 2.66, "nearest_O's_metals": "Ga at 1.87 Å (4 O), Ga at 1.94 Å (5 O)", "Bader_charge_e": 0.64}], "from_the_chosen_site_Å": 1.02, "film's_change": {"furthest_move": "Zn by 0.93 Å", "move_over_0.5_Å": "1 Zn", "bonds_broken": "1 In–O and 1 Zn–O", "bonds_made": "1 Zn–O"}, "atoms_within_3.5_Å_xyz": "H 0.00 0.00 0.00; O 0.74 -0.02 -0.65; O -1.04 -0.82 1.15; Zn -0.36 -2.30 -0.03; O -0.54 2.24 0.56; Ga 0.41 0.94 -2.21; Zn 1.06 1.69 1.57; Ga 2.45 -0.78 -0.12; O -1.42 1.02 -2.16; O 2.62 1.18 0.56; O -1.00 -2.05 -1.89; O 1.61 -2.56 -0.29; Zn -0.54 -0.26 3.01; Zn -2.43 -0.72 -1.80; Ga -2.25 2.11 1.09; Ga -2.88 -0.92 1.31; O 1.23 0.52 3.15", "H's_wavenumbers_cm⁻¹": [3210, 1127, 787], "formation_energy_eV": {"r²SCAN": -0.55, "HSE06": -0.33, "DD-PBE0": 0.05, "HISS": 0.01, "HSE06, relaxed": -0.3}, "of_which_the_images'_correction_in_r²SCAN_eV": 0.1, "to_add_for_a_free_energy_eV": {"for its H, against 0.05 bar of H₂": {"100 °C": 0.43, "250 °C": 0.56}}}, {"charge": "0", "searched_without": "any start from the hydroxyl beside trapped electrons, which with one electron may be a form too, and the lowest", "starting_structures": "2, of which 2 gave electrons to the conduction band", "no_form": "r²SCAN found none here, and the hybrids weren't tried."}, {"charge": "−1", "searched_as": "H⁻ on metal", "starting_structures": "45, of which 13 went to another place or bonding and 3 gave electrons to the conduction band", "hydrogen_is": "H on metal", "hydrogen": [{"nearest_O_Å": 2.589, "its_metals": "Zn at 1.59 Å (3 O)", "Bader_charge_e": -0.45}], "from_the_chosen_site_Å": 3.24, "film's_change": {"furthest_move": "O by 1.65 Å", "move_over_0.5_Å": "2 O and 2 Zn", "bonds_broken": "2 Zn–O", "bonds_made": "1 Zn–O"}, "atoms_within_3.5_Å_xyz": "H 0.00 0.00 0.00; Zn -0.35 -1.51 -0.33; Ga 0.21 2.08 -0.76; O -0.89 2.27 0.87; Ga -0.15 1.28 2.31; O 1.57 1.27 -1.72; O -1.30 1.88 -1.76; O 1.58 1.49 1.90; O -1.57 -2.17 1.17; Ga 2.84 0.24 -0.93; O -1.39 -0.02 2.71; Zn -2.52 1.74 -0.26; O 1.12 -2.81 -0.55; O -1.38 -2.01 -1.93; O 2.95 -0.81 0.58; O 1.14 -1.55 2.64; Ga -0.70 -1.75 2.73; O -3.45 0.03 -0.28", "H's_wavenumbers_cm⁻¹": [1638, 640, 565], "highest_filled_Kohn–Sham_level_with_over_8%_on_H,_where_near_or_over_the_valence_edge_eV": {"HSE06": -2.07, "DD-PBE0": -2.97, "HISS": -2.91, "HSE06, relaxed": -1.94}, "formation_energy_eV": {"r²SCAN": 1.61, "HSE06": 1.46, "DD-PBE0": 1.07, "HISS": 1.12, "HSE06, relaxed": 1.42}, "of_which_the_images'_correction_in_r²SCAN_eV": 0.14, "to_add_for_a_free_energy_eV": {"for its H, against 0.05 bar of H₂": {"100 °C": 0.29}}}, {"charge": "−1", "searched_as": "a hydroxyl beside two trapped electrons", "starting_structures": "94, of which 35 gave electrons to the conduction band, 6 trapped their charge elsewhere in the film and 9 went to another place or bonding", "hydrogen_is": "a hydroxyl", "hydrogen": [{"nearest_O_Å": 0.986, "next_O_Å": 1.82, "between_those_O_Å": 2.78, "nearest_O's_metals": "Ga at 1.87 Å (4 O), Zn at 2.10 Å (4 O), Zn at 2.25 Å (4 O)", "Bader_charge_e": 0.62}], "trapped_electrons": {"of_the_highest_filled_level": "In with 5 O has 16% (and gains 0.50 e), Zn with 4 O has 15% (and gains 0.41 e)", "closest_of_those_metals": "In–Zn at 2.65 Å, against 3.79 in the perfect film"}, "from_the_chosen_site_Å": 2.52, "film's_change": {"furthest_move": "O by 2.32 Å", "move_over_0.5_Å": "5 O, 2 Zn and 1 Ga", "bonds_broken": "2 In–O, 2 Ga–O and 4 Zn–O", "bonds_made": "1 In–O, 2 Ga–O and 4 Zn–O"}, "atoms_within_3.5_Å_xyz": "H 0.00 0.00 0.00; O 0.23 0.52 0.81; O -0.36 -0.56 -1.69; Ga -1.16 0.27 2.03; Ga -1.25 1.08 -1.96; O 2.33 -1.04 -0.44; Ga 1.45 -0.71 -2.05; O -0.31 -2.38 1.06; Zn 2.35 0.04 1.41; O -2.33 1.44 -0.51; Zn 1.03 2.45 0.89; O -2.62 -0.78 1.71; Zn -1.54 -2.28 -1.69; O -0.18 2.54 -2.22", "H's_wavenumbers_cm⁻¹": [3301, 1144, 825], "trapped_electrons'_Kohn–Sham_level_eV": {"r²SCAN": 0.16, "HSE06": -0.33, "DD-PBE0": -1.1, "HISS": -0.71, "HSE06, relaxed": -0.5}, "formation_energy_eV": {"r²SCAN": 0.94, "HSE06": 0.76, "DD-PBE0": 0.4, "HISS": 0.58, "HSE06, relaxed": 0.71}, "of_which_the_images'_correction_in_r²SCAN_eV": 0.08, "relaxed_at_+1,_in_r²SCAN_at_the_lower_cutoff": {"over_the_form_given_at_+1_eV": 0.52, "film's_furthest_atom_from_its_first_place_Å": 2.14}}], "level_(+1/−1)_from_the_conduction_edge_eV": {"r²SCAN": 0.75, "HSE06": 0.55, "DD-PBE0": 0.18, "HISS": 0.29, "HSE06, relaxed": 0.51}, "that_level_with_each_form_at_−1_eV": {"searched as H⁻ on metal": {"r²SCAN": 1.08, "HSE06": 0.9, "DD-PBE0": 0.51, "HISS": 0.56, "HSE06, relaxed": 0.86}, "searched as a hydroxyl beside two trapped electrons": {"r²SCAN": 0.75, "HSE06": 0.55, "DD-PBE0": 0.18, "HISS": 0.29, "HSE06, relaxed": 0.51}}, "stable_charge_at_the_conduction_edge,_before_any_hop": {"r²SCAN": "+1", "HSE06": "+1", "DD-PBE0": "+1", "HISS": "+1", "HSE06, relaxed": "+1"}, "those_methods_agree_on_it": true, "notes": ["At charge +1, the film doesn't go back once the defect is undone, but in r²SCAN stays 0.13 eV over where it began.", "In the first form at −1, the film doesn't go back once the defect is undone, but in r²SCAN stays 0.07 eV over where it began.", "In the second form at −1, in r²SCAN, the highest filled level lies over the conduction edge or within 0.3 eV of it, so in a larger cell the band may take its electrons.", "In the second form at −1, a start whose charge was trapped further off, and so doesn't count as this defect's, lay 0.2 eV lower in the search.", "In the second form at −1, the film doesn't go back once the defect is undone, but in r²SCAN stays 0.53 eV over where it began."], "note_on_the_runs": "A run of rough relaxations has up to four, with the time of all and the steps of the longest.", "run_times": ["rough r²SCAN relaxations of a search, in our DFT code, 32 runs (156 to 157 atoms): 51 to 562 s each on 8 vCPUs (AMD EPYC).", "relaxations with a learned potential, and not DFT, 2 runs (157 atoms): 6 s each on one shared H100.", "r²SCAN relaxation and single point, in our DFT code, 6 runs (156 to 157 atoms): 128 to 466 s each on 8 vCPUs (AMD EPYC, Intel Xeon).", "single points in HSE06, DD-PBE0, HISS, with the search for lower states, in our DFT code, 3 runs (156 to 157 atoms): 40 to 43 s each on one H200.", "HSE06 relaxation and single point, in our DFT code, 3 runs (156 to 157 atoms): 23 to 35 s each on one H200.", "r²SCAN force constants by finite differences, in our DFT code, 3 runs (157 atoms): 197 to 929 s each on 8 vCPUs (AMD EPYC, Intel Xeon).", "the molecule H₂ in each method, in our DFT code (2 atoms): 51 s on one H200.", "rough r²SCAN relaxations of a search, in our DFT code, 27 runs (156 to 157 atoms): 109 to 1,757 s each on 4 vCPUs (AMD EPYC, Intel Xeon).", "single points in HSE06, DD-PBE0, HISS, with the search for lower states, in our DFT code (157 atoms): 40 s on one H100.", "HSE06 relaxation and single point, in our DFT code (157 atoms): 22 s on one H100.", "r²SCAN relaxation and single point, in our DFT code (156 atoms): 14 s on one H200.", "single points in r²SCAN, HSE06, DD-PBE0, HISS, with the search for lower states, in our DFT code (156 atoms): 92 s on one H200.", "single points in HSE06, with the search for lower states, in our DFT code (156 atoms): 33 s on one H200."]}